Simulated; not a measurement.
{"formula": "Ti3Ru2Au", "space_group": "P4/mmm", "property": "relaxed structure and formation energy", "method": {"name": "r²SCAN", "program": "our DFT code", "known_error": "On alloys and other crystals with few anions or none in our tests, it missed measured formation enthalpies by 0.05 eV per atom and volumes by 1.5% on average. Its competing phases and elements may have used any of our builds. Put on one zero, their energies agreed within 0.13 meV per atom in nine of ten, but about one magnetic run in fifty ended in another state."}, "notes": ["A learned potential took the relaxation's first steps, and DFT finished it. No distortion of lower symmetry was looked for, except any that an order of spins or orbitals brings, so the crystal may be unstable against one.", "The values with spin–orbit coupling rest on a further run, with no atom moved. All the others leave it out. In our tests on six compounds, our DFT code and VASP differed by 0.01 eV per atom on average in the coupling's effect on the formation energy.", "The hull is built from a list of measured and predicted phases of these elements, in the same method. Most of those were relaxed by a learned potential and then loosely by DFT, which in a few left the potential's cell as it was.", "In our tests the cohesive energies of 22 transition metals missed by 0.4 eV per atom on average, and a compound carries its elements' errors in proportion.", "The states at the Fermi level are averaged over about 0.1 eV.", "A label such as Ti1 counts that element's sites, in the structure's order.", "The formation energy is relative to ω-Ti (lower in r²SCAN than its usual form), hcp Ru and fcc Au.", "Our list of phases has no other structure of this formula, so none was compared."], "values": {"formation_energy_eV_per_atom": -0.642, "energy_above_hull_meV_per_atom": 77, "cohesive_energy_eV_per_atom": 5.65, "band_gap_eV": 0.0, "states_at_fermi_level_per_eV_per_atom": 0.71, "unenhanced_sommerfeld_coefficient_mJ_per_K2_per_mol_of_atoms": 1.66, "density_g_per_cm3": 9.81, "volume_Å3_per_atom": 15.32, "magnetic_order": "none", "formation_energy_with_spin_orbit_eV_per_atom": -0.654, "band_gap_with_spin_orbit_eV": 0.0, "states_at_fermi_level_with_spin_orbit_per_eV_per_atom": 0.67, "dimensions_of_bonding": 3, "is_polar": false, "nearest_neighbours_Å": {"Ti–Ru": 2.64, "Ti–Au": 2.85}, "neighbours": {"Ti1": "8 Ru at 2.66 Å and 6 Ti (4 at 3.05 and 2 at 3.07 Å)", "Ti2": "4 Ru at 2.64 Å, 4 Au at 2.85 Å and 5 Ti (4 at 3.05 and 1 at 3.07 Å)", "Ru": "8 Ti (4 at 2.64 and 4 at 2.66 Å) and 5 Ru (4 at 3.05 and 1 at 3.11 Å)", "Au": "8 Ti at 2.85 Å and 4 Au at 3.05 Å"}, "shortest_distances_of_other_pairs_Å": {"Ru–Au": 3.37}, "lowest_mixture_of_other_formulas": [{"formula": "TiRu", "space_group": "Pm-3m", "share_of_atoms": 0.667, "formation_energy_eV_per_atom": -0.839, "structure_is_from": "the Materials Project"}, {"formula": "TiAu", "space_group": "Pmma", "share_of_atoms": 0.333, "formation_energy_eV_per_atom": -0.478, "structure_is_from": "the Materials Project"}], "energy_above_that_mixture_meV_per_atom": 77}, "structure": {"cell": {"a": 3.054, "c": 9.851}, "sites": [["Ti", "1a", 0, 0, 0], ["Ti", "2g", 0, 0, 0.3114], ["Ru", "2h", 0.5, 0.5, 0.1576], ["Au", "1d", 0.5, 0.5, 0.5]], "relaxed_in": "r²SCAN", "before_relaxation": {"source": "a calculated one from the Alexandria database", "space_group": "P4/mmm", "cell": {"a": 3.051, "c": 10.048}, "sites": [["Ti", "1a", 0, 0, 0], ["Ti", "2g", 0, 0, 0.3087], ["Ru", "2h", 0.5, 0.5, 0.1559], ["Au", "1d", 0.5, 0.5, 0.5]]}}, "notes_on_the_results": {"notes": ["No lower state came from starting with parallel or opposed spins."]}, "run_times": {"relaxation_and_ground_state": ["The learned potential PET-MAD, first guess at the structure, which DFT may not use (6 atoms): 12 s on 4 vCPUs (AMD EPYC).", "Our DFT code, r²SCAN single point, 12 runs: from 6 s (6 atoms, 384 k-points, light settings) to 26 s (12 atoms, 192 k-points, spin-polarised, light settings) on 4 vCPUs (AMD EPYC), summing to 2.8 min.", "Our DFT code, r²SCAN relaxation (6 atoms, 392 k-points, 5 steps): 15 s on 4 vCPUs (AMD EPYC).", "Our DFT code, r²SCAN single point with band energies (6 atoms, 486 k-points, bands at 234 k-points): 20 s on 4 vCPUs (AMD EPYC).", "Our DFT code, r²SCAN single point with density of states (6 atoms, 200 k-points, 1,600-point k-mesh for the density of states): 12 s on 4 vCPUs (AMD EPYC).", "Our DFT code, r²SCAN+SOC single point with density of states (6 atoms, 200 k-points, 1,600-point k-mesh for the density of states): 13 s on 16 vCPUs (AMD EPYC).", "Together these used 18 vCPU-minutes."]}}